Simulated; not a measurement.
{"formula": "YSb", "space_group": "Fm-3m", "property": "vacancy", "of": {"defect": "Y vacancy", "charge": 0}, "method": {"name": "r²SCAN+rVV10 supercell, relaxed in a fixed cell", "program": "dft", "known_error": "In 25 pure metals the vacancy's energy was 0.3 eV from the measured one on average and up to 1.1 eV off; no alloy or metallic compound was checked, and of magnetic compounds only two oxides, whose O vacancies were 0.3 and 0.9 eV too high."}, "notes": ["It is in a supercell of 54 atoms that repeats every 13.1 Å.", "Its cell was run without spin, so no moment was looked for. The defect shifts the Fermi level of so small a cell, so the energy can lie 0.5 eV above a lone defect's.", "In the compound the chemical potential of Y is at most its element's, and wherever it is lower, the vacancy costs less by as much.", "The values leave out spin–orbit coupling."], "caution": "Some of these results are doubtful; see the notes after them.", "values": {"formation_energy_with_its_atom_put_in_its_element_eV": 5.37, "the_same_with_no_atom_moved_eV": 5.46, "element_as": "hcp Y (space group P6_3/mmc, ferromagnetic in r²SCAN+rVV10, unlike the real metal; the moments lower that metal by about 40 meV per Y atom)", "change_of_net_moment_muB": null}, "structure": {"cell": {"a": 6.183}, "sites": [["Y", "4a", 0, 0, 0], ["Sb", "4b", 0.5, 0.5, 0.5]], "relaxed_in": "r²SCAN+rVV10", "starting_structure": "a measured one from the Crystallography Open Database"}, "ground_state": {"method": "r²SCAN+rVV10", "program": "dft", "energy_above_hull_meV_per_atom": 0, "magnetic_order": "none"}, "notes_on_the_results": {"notes": ["The energy with no atom moved is rough, since it adds the gain by relaxing as found on the relaxation's coarser k-points.", "Relaxing moves the nearest atoms: 6 Sb by 0.02 Å inwards.", "The final run's finer k-points lowered the vacancy's energy by 0.31 eV, which is included. A learned potential (PET-OMat) gave DFT its first guess, and found no other low minimum by pushing the atoms around this vacancy."]}, "run_times": {"this_property": ["The learned potential PET-OMat, relaxations of a supercell with a vacancy (53 atoms, 1 defect position): 44 s on 16 vCPUs (AMD EPYC).", "r²SCAN+rVV10 relaxation in a fixed cell, 2 runs (2×2×2 k-mesh, 4 steps): 16 s (53 atoms) and 16 s (54 atoms) on 16 vCPUs (AMD EPYC).", "r²SCAN+rVV10 single point, 3 runs: from 4 s (2 atoms, 6×6×6 k-mesh) to 31 s (53 atoms, 2×2×2 k-mesh) on 4 vCPUs (AMD EPYC), summing to 42 s.", "r²SCAN+rVV10 single point (53 atoms, 5×5×5 k-mesh): 42 s on 16 vCPUs (AMD EPYC).", "Together these used 34 vCPU-minutes.", "Its runs, timed or not, include those on the perfect crystal, but not any shared ones behind its element's energy."]}}